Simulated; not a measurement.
{"formula": "Ba2(C3O3N3)(OCN)", "space_group": "P-1", "property": "electric field gradients and quadrupole couplings", "method": {"name": "r²SCAN", "program": "dft", "known_error": "In our tests on 74 crystals, 83 quadrupole couplings of various elements lay typically 10% from the measured ones, and within 25% four times in five, though small ones can be far off."}, "notes": ["The gradients are for atoms at rest. Vzz is the tensor's principal value of largest size. A coupling is the size of eQVzz/h, for the isotope's tabulated quadrupole moment Q (Stone, IAEA, INDC(NDS)-0833, 2021). A site's number counts its element's sites in the structure's order.", "The remaining notes are on the crystal's structure and ground state.", "A real form can lie above another if it is made at high pressure or temperature. DFT can also misrank two forms, as r²SCAN puts rutile above anatase, and hcp Co above bcc.", "The gap in r²SCAN is typically 20 to 30% too narrow, by our tests."], "caution": "Some of these results are doubtful; see the notes after them.", "structure": {"cell": {"a": 6.937, "b": 7.123, "c": 9.141, "alpha": 83.25, "beta": 76.47, "gamma": 61.22}, "sites": [["Ba", "2i", 0.1203, 0.1906, 0.1268], ["Ba", "2i", 0.2399, 0.2156, 0.6227], ["C", "2i", 0.2063, 0.756, 0.5086], ["C", "2i", 0.2271, 0.6935, 0.1537], ["C", "2i", 0.4019, 0.4278, 0.8505], ["C", "2i", 0.4416, 0.3498, 0.2349], ["O", "2i", 0.0345, 0.8471, 0.1361], ["O", "2i", 0.1012, 0.6571, 0.5556], ["O", "2i", 0.2299, 0.3941, 0.8734], ["O", "2i", 0.4526, 0.17, 0.285], ["N", "2i", 0.2366, 0.5074, 0.2138], ["N", "2i", 0.3023, 0.8568, 0.4616], ["N", "2i", 0.3743, 0.6213, 0.7944], ["N", "2i", 0.4055, 0.7314, 0.1167]], "relaxed_in": "r²SCAN", "starting_structure": "a measured one from the Crystallography Open Database"}, "values": {"sites": {"Ba1": {"Vzz_1e21_V_per_m2": -10.3, "asymmetry": 0.87, "isotope": "137Ba", "quadrupole_coupling_size_MHz": 58.7, "highest_NQR_line_MHz": 32.8}, "Ba2": {"Vzz_1e21_V_per_m2": 4.24, "asymmetry": 0.77, "isotope": "137Ba", "quadrupole_coupling_size_MHz": 24.2, "highest_NQR_line_MHz": 13.2}, "C1": {"Vzz_1e21_V_per_m2": -2.91, "asymmetry": 0.11}, "C2": {"Vzz_1e21_V_per_m2": 3.08, "asymmetry": 0.14}, "C3": {"Vzz_1e21_V_per_m2": 3.04, "asymmetry": 0.21}, "C4": {"Vzz_1e21_V_per_m2": 3.1, "asymmetry": 0.08}, "O1": {"Vzz_1e21_V_per_m2": -12.3, "asymmetry": 0.91, "isotope": "17O", "quadrupole_coupling_size_MHz": 7.59, "highest_NQR_line_MHz": 2.04}, "O2": {"Vzz_1e21_V_per_m2": 11.7, "asymmetry": 0.03, "isotope": "17O", "quadrupole_coupling_size_MHz": 7.24, "highest_NQR_line_MHz": 2.17}, "O3": {"Vzz_1e21_V_per_m2": 11.9, "asymmetry": 0.94, "isotope": "17O", "quadrupole_coupling_size_MHz": 7.39, "highest_NQR_line_MHz": 1.97}, "O4": {"Vzz_1e21_V_per_m2": -12.7, "asymmetry": 0.85, "isotope": "17O", "quadrupole_coupling_size_MHz": 7.86, "highest_NQR_line_MHz": 2.13}, "N1": {"Vzz_1e21_V_per_m2": 5.15, "asymmetry": 0.98, "isotope": "14N", "quadrupole_coupling_size_MHz": 2.54, "highest_NQR_line_MHz": 2.53}, "N2": {"Vzz_1e21_V_per_m2": -1.44, "asymmetry": 0.21, "Vzz_axis": "towards a neighbouring C", "isotope": "14N", "quadrupole_coupling_size_MHz": 0.711, "highest_NQR_line_MHz": 0.571}, "N3": {"Vzz_1e21_V_per_m2": -5.47, "asymmetry": 0.93, "Vzz_axis": "at 58° to its shortest bond (to C)", "isotope": "14N", "quadrupole_coupling_size_MHz": 2.7, "highest_NQR_line_MHz": 2.66}, "N4": {"Vzz_1e21_V_per_m2": 5.08, "asymmetry": 0.98, "isotope": "14N", "quadrupole_coupling_size_MHz": 2.51, "highest_NQR_line_MHz": 2.5}}}, "ground_state": {"method": "r²SCAN", "program": "dft", "energy_above_hull_meV_per_atom": 28, "magnetic_order": "none"}, "notes_on_the_results": {"notes": ["By Löwdin's projections, N1's p orbital along the axis of Vzz holds 1.13 electrons, and the two across it 1.45 each on average; N3's p orbital along the axis of Vzz holds 1.54 electrons, and the two across it 1.25 each on average; N4's p orbital along the axis of Vzz holds 1.13 electrons, and the two across it 1.45 each on average. These counts move charge from anions to cations, so they compare only between sites with like neighbours, and to about 0.03 electron. In our tests such counts followed large changes of a gradient, but not always those of about 10%.", "Where the asymmetry is near 1, Vzz's sign and axis say little.", "The remaining notes are on the crystal's structure and ground state.", "The crystal lies 28 meV per atom above another structure of this formula, one from the Materials Project in space group R-3c."]}, "run_times": {"this_property": ["r²SCAN single point with electric field gradients (28 atoms, 120 k-points): 14 s on 16 vCPUs (AMD EPYC).", "r²SCAN single point (28 atoms, 120 k-points): 34 s on 16 vCPUs (AMD EPYC).", "Together these used 13 vCPU-minutes."]}}